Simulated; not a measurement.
{"formula": "NaBiS2", "space_group": "R-3m", "property": "effective masses", "method": {"name": "r²SCAN without spin–orbit coupling or phonons, as the bare bands' conductivity masses, averaged over each edge's carriers at 300 K", "program": "The DFT code and BoltzTraP2 26.3.1", "known_error": "Without spin–orbit coupling, masses in compounds of Tl, Pb, Bi, Po or At can be far off, and in our tests on two lead chalcogenides were about four times the measured ones or more."}, "notes": ["A carrier's mass is the harmonic mean over directions.", "The distance to the next band is the least at one k-point, among the states within 0.1 eV of the edge.", "Spin–orbit coupling on its heavy atoms can change the masses markedly.", "Coordinates of k are in the reciprocal axes of the conventional cell.", "The remaining notes are on the crystal's structure and ground state.", "Without spin–orbit coupling, the gap in r²SCAN of a compound of Pb, Bi or Po can be far wider than the real one, as it is in PbTe and Bi₂Te₃.", "With spin–orbit coupling a gap in r²SCAN is usually too narrow, so it needn't be nearer the real one than the gap without."], "caution": "The crystal's structure or ground state is in some doubt; see the notes after the results.", "values": {"electron_mass_mₑ": 0.29, "electron_masses_by_direction_mₑ": {"in the ab plane": 0.2, "along c": 3.4}, "electron_density_of_states_mass_mₑ": 0.47, "effective_density_of_conduction_states_at_300_K_per_cm3": 8.2e+18, "conduction_bottom_at": "zone-boundary point k = (0, 0, 1.5)", "distance_to_the_next_conduction_band_eV": 1.28, "hole_mass_mₑ": 1.2, "hole_masses_by_direction_mₑ": {"in the ab plane": 0.97, "along c": 2.0}, "hole_density_of_states_mass_mₑ": 7.3, "effective_density_of_valence_states_at_300_K_per_cm3": 4.9e+20, "valence_top_at": "near k = (0.18, 0.18, 0)", "distance_to_the_next_valence_band_eV": 0.7}, "structure": {"cell": {"a": 4.044, "c": 20.246}, "sites": [["Na", "3a", 0, 0, 0], ["Bi", "3b", 0, 0, 0.5], ["S", "6c", 0, 0, 0.2464]], "relaxed_in": "r²SCAN", "starting_structure": "a calculated one from the Materials Project"}, "ground_state": {"method": "r²SCAN", "program": "dft", "energy_above_hull_meV_per_atom": 0, "magnetic_order": "none"}, "notes_on_the_results": {"notes": ["The remaining notes are on the crystal's structure and ground state.", "Learned potentials relaxed some other structures of this formula and put them higher, and DFT didn't calculate them, so one may still be lower."]}, "run_times": {"this_property": ["r²SCAN single point with band energies, 7 runs (4 atoms, 108 k-points): from 4 s (bands at 259 k-points) to 8 s (bands at 253 k-points) on 4 vCPUs (AMD EPYC), summing to 41 s.", "BoltzTraP2, band interpolation and Boltzmann transport (4 atoms, 2 bands, 815 irreducible k-points): 42 s on 4 vCPUs (AMD EPYC).", "Together these used 5.5 vCPU-minutes."]}}